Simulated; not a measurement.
{"formula": "Ra3Sb2S8", "space_group": "P-3m1", "property": "electric field gradients and quadrupole couplings", "method": {"name": "r²SCAN+rVV10", "program": "dft", "known_error": "In our tests on 74 crystals, 83 quadrupole couplings of various elements lay typically 10% from the measured ones, and within 25% four times in five, though small ones can be far off."}, "notes": ["The gradients are for atoms at rest. Vzz is the tensor's principal value of largest size. A coupling is the size of eQVzz/h, for the isotope's tabulated quadrupole moment Q (Stone, IAEA, INDC(NDS)-0833, 2021). A site's number counts its element's sites in the structure's order.", "Spin–orbit coupling is left out, which can move the gradients at and beside Sb. In our tests it moved some heavy elements' by next to nothing, and Bi's in Bi₂Se₃ by over half.", "We haven't compared a gradient at Ra1 and Ra2 with measurement, so the known error doesn't cover it.", "The remaining notes are on the crystal's structure and ground state.", "Nearly all the compounds of Ra from which the hull is built are copies of like elements' compounds, so a missing competing phase is likelier than usual.", "The gap in r²SCAN+rVV10 is typically 20 to 30% too narrow, by our tests."], "values": {"sites": {"Ra1": {"Vzz_1e21_V_per_m2": -25.5, "asymmetry": 0.0}, "Ra2": {"Vzz_1e21_V_per_m2": 2.19, "asymmetry": 0.0}, "Sb": {"Vzz_1e21_V_per_m2": -0.45, "asymmetry": 0.0, "Vzz_axis": "along c (towards a neighbouring S)", "isotope": "121Sb", "quadrupole_coupling_size_MHz": 5.89, "highest_NQR_line_MHz": 1.77}, "S1": {"Vzz_1e21_V_per_m2": 18.4, "asymmetry": 0.0, "isotope": "33S", "quadrupole_coupling_size_MHz": 30.9, "highest_NQR_line_MHz": 15.4}, "S2": {"Vzz_1e21_V_per_m2": 17.3, "asymmetry": 0.06, "isotope": "33S", "quadrupole_coupling_size_MHz": 29.1, "highest_NQR_line_MHz": 14.5}}}, "structure": {"cell": {"a": 6.97, "c": 9.173}, "sites": [["Ra", "1a", 0, 0, 0], ["Ra", "2d", "1/3", "2/3", 0.3807], ["Sb", "2d", "1/3", "2/3", 0.7925], ["S", "2d", "1/3", "2/3", 0.0437], ["S", "6i", 0.1581, 0.8419, 0.6871]], "relaxed_in": "r²SCAN+rVV10", "starting_structure": "a guess, made by putting other elements into another crystal's structure, with its cell estimated from like compounds, by learned potentials and a fit to DFT's volumes"}, "ground_state": {"method": "r²SCAN+rVV10", "program": "dft", "energy_above_hull_meV_per_atom": 30, "magnetic_order": "none"}, "notes_on_the_results": {"notes": ["By Löwdin's projections, Sb's p orbital along the axis of Vzz holds 0.83 electrons, and the two across it 0.83 each on average. These counts move charge from anions to cations, so they compare only between sites with like neighbours, and to about 0.03 electron. In our tests an imbalance of under 0.2 electron followed the gradient poorly."]}, "run_times": {"this_property": ["r²SCAN+rVV10 single point with electric field gradients (13 atoms, 108 k-points): 50 s on 4 vCPUs (Intel Xeon).", "r²SCAN+rVV10 single point (13 atoms, 108 k-points): 40 s on 4 vCPUs (Intel Xeon).", "Together these used 6.0 vCPU-minutes."]}}